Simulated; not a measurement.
{"formula": "Pd2Pt5P2", "space_group": "P-1", "property": "Bader charges", "method": {"name": "r²SCAN, with Bader's analysis of the density", "program": "our DFT code", "known_error": "In our tests on over 100 crystals, our DFT code's and VASP's mean charges of an element differed by 0.01 e in the median, and by about 0.3 e at most, in perchlorates, where our DFT code's match a calculation with all the electrons."}, "notes": ["A Bader charge is not an oxidation state: in a salt it's usually smaller, and in an alloy it also counts how the atoms share the space.", "Our own script averages the atoms' charges, and gives any maximum of the density on a bond between two like atoms of a non-metal or metalloid to those atoms.", "Electrons between the atoms, as in an electride, count as an atom's unless the density has a maximum there.", "The values leave out spin–orbit coupling."], "structure": {"cell": {"a": 5.16, "b": 5.159, "c": 5.783, "alpha": 95.37, "beta": 107.49, "gamma": 107.64}, "sites": [["Pd", "2i", 0.4867, 0.7705, 0.6007], ["Pt", "1a", 0, 0, 0], ["Pt", "2i", 0.0964, 0.2646, 0.6271], ["Pt", "2i", 0.3774, 0.7103, 0.0532], ["P", "2i", 0.1179, 0.4277, 0.2579]], "relaxed_in": "r²SCAN", "starting_structure": "a calculated one from the Alexandria database"}, "values": {"mean_charges_e": {"Pd": 0.09, "Pt": -0.18, "P": 0.37}, "mean_basin_volumes_Å3": {"Pd": 14.8, "Pt": 17.1, "P": 11.0}}, "ground_state": {"method": "r²SCAN", "program": "our DFT code", "energy_above_hull_meV_per_atom": 84, "magnetic_order": "none"}, "run_times": {"this_property": ["Our DFT code, r²SCAN single point with Bader charges (9 atoms, 700 k-points): 18 s on 16 vCPUs (AMD EPYC)."]}}